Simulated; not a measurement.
{"formula": "Cs2KMn3Cl9", "space_group": "R3m", "property": "Bader charges", "method": {"name": "r²SCAN+U+rVV10 (U = 1.7 eV on Mn), with Bader's analysis of the density", "program": "our DFT code", "known_error": "In our tests on over 100 crystals, our DFT code's and VASP's mean charges of an element differed by 0.01 e in the median, and by about 0.3 e at most, in perchlorates, where our DFT code's match a calculation with all the electrons."}, "notes": ["A Bader charge is not an oxidation state: in a salt it's usually smaller, and in an alloy it also counts how the atoms share the space.", "Our own script averages the atoms' charges, and gives any maximum of the density on a bond between two like atoms of a non-metal or metalloid to those atoms.", "The remaining notes are on the crystal's structure and ground state.", "In our tests on five chlorides and bromides, the gap in r²SCAN with a U was up to 1.5 eV too narrow.", "r²SCAN+U+rVV10 can choose the wrong magnetic order, or give one to a crystal that really has none."], "structure": {"cell": {"a": 7.159, "c": 27.101}, "sites": [["Cs", "3a", 0, 0, 0], ["Cs", "3a", 0, 0, 0.2202], ["K", "3a", 0, 0, 0.4452], ["Mn", "3a", 0, 0, 0.6057], ["Mn", "3a", 0, 0, 0.7201], ["Mn", "3a", 0, 0, 0.8347], ["Cl", "9b", 0.1617, 0.8383, 0.7769], ["Cl", "9b", 0.1649, 0.8351, 0.5521], ["Cl", "9b", 0.1715, 0.8285, 0.3301]], "relaxed_in": "r²SCAN+U+rVV10 (U = 1.7 eV on Mn)", "starting_structure": "a calculated one, made by putting other elements into a structure from the Materials Project or the Crystallography Open Database and relaxing it with the learned potential PET-OMat"}, "values": {"mean_charges_e": {"Cs": 0.88, "K": 0.91, "Mn": 1.44, "Cl": -0.78}, "mean_basin_volumes_Å3": {"Cs": 35.5, "K": 24.3, "Mn": 10.9, "Cl": 30.3}}, "ground_state": {"method": "r²SCAN+U+rVV10", "program": "our DFT code", "energy_above_hull_meV_per_atom": 14, "magnetic_order": "antiferromagnetic"}, "run_times": {"this_property": ["Our DFT code, r²SCAN+U+rVV10 single point with Bader charges (30 atoms, 64 k-points, spin-polarised): 1.7 min on 16 vCPUs (Intel Xeon)."]}}